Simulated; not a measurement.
{"formula": "Mn7SiO12", "space_group": "I4_1/acd", "property": "lattice thermal conductivity", "of": {"temperature_K": 600}, "method": {"name": "the phonons' Boltzmann equation with three-phonon, four-phonon and isotope scattering but none by spins, and wave-like tunnelling between branches, on forces from r²SCAN+U", "program": "The DFT code, phono3py 4.13 and FourPhonon 1.3, with our own scripts for the force constants", "known_error": "In our test of r²SCAN near 300 K on 7 crystals with such strongly damped phonons, it was typically a factor of 1.4 from the measured value, and mostly too low. None of those was a metal or a magnet, or held hydrogen."}, "notes": ["The conductivity is a mean over directions, for the perfect lattice as it is at 0 K, whether or not that survives to this temperature.", "The force constants were fitted to the forces in 18 randomly displaced supercells, with Born charges found by perturbation theory with PBEsol+U, on the crystal as relaxed in that, with a U of 3.9 eV on Mn.", "The forces are those of the ferromagnetic state that was calculated, at 0 K. Heat that the spins carry is left out, and so is their scattering of phonons. That scattering would lower the lattice's part, above all where the spins are disordered. In our test at 300 K, MnF₂, MnO and MnTe, and NiO and Fe₂O₃ with a U, came out at 0.7 to 1.4 times their measured conductivities, but Cr₂O₃ at 3.4 times.", "The strongest bonds set the cubic forces' share, which says little of a loosely held atom.", "The carriers' medians are weighted by the heat that each mode carries, and that of the free path needn't be the product of the other two. These medians follow whichever modes still carry the heat, so more scattering can raise them.", "Branches are counted from the lowest at each wavevector.", "The phonons' mesh has 150 wavevectors, and a listed mode's share of the heat is that of all its equivalent wavevectors together. The modes nearest Γ also stand for the longer waves that the mesh misses, so their shares, and those of the lowest frequencies, depend on the mesh. The four-phonon rates are sampled at random, so the lifetime and share of a mode that is scattered mostly that way can be far off.", "Tunnelling between branches is in the conductivity, and is left out of the shares of the heat and of the medians.", "An element's sites are numbered in the order in which the structure lists them.", "The heat capacity and the diffusivity too are the vibrations' alone.", "Wavevectors q are in the reciprocal axes of the conventional cell.", "The remaining notes are on the crystal's structure and ground state.", "In our tests on oxides of divalent Mn or Ni, the gap in r²SCAN with a U was mostly too narrow, by up to 1.8 eV.", "r²SCAN+U can choose the wrong magnetic order, or give one to a crystal that really has none."], "caution": "Some of these results are doubtful; see the notes after them.", "values": {"conductivity_W_per_m_K": 2.2, "conductivity_by_axis_W_per_m_K": {"a": 2.1, "b": 2.1, "c": 2.4}, "isotopically_pure_conductivity_W_per_m_K": 2.2, "conductivity_in_100_nm_grains_W_per_m_K": 1.9, "conductivity_by_axis_within_one_100_nm_grain_W_per_m_K": {"a": 1.8, "b": 1.8, "c": 2.0}, "frequency_below_which_heat_is_carried_in_100_nm_grains_cm-1": {"50%": 58, "90%": 259}, "percent_of_heat_by_the_lowest_three_branches_in_100_nm_grains": 56, "lattice_thermal_diffusivity_mm2_per_s": 0.6, "isochoric_heat_capacity_MJ_per_m3_K": 3.61, "heat_carriers": {"median_free_path_nm": 18, "median_speed_km_per_s": 3.8, "median_lifetime_ps": 5.0, "percent_of_heat_capacity_that_carries_half_the_heat": 0.12}, "frequency_below_which_heat_is_carried_cm-1": {"50%": 53, "90%": 213}, "percent_of_heat_by_frequency_cm-1": {"0 to 50": 47, "50 to 100": 24, "100 to 150": 13, "150 to 200": 5, "200 to 250": 4, "250 to 300": 2, "300 to 350": 1, "over 350": 5}, "percent_of_heat_by_branch": {"1": 17, "2": 27, "3": 23, "4": 0, "5": 1, "6": 1, "7 to 240": 31}, "modes_that_carry_the_most_heat": [{"branch": 2, "at": "q = (1/5, 0, 1/3)", "equivalent_wavevectors": 8, "frequency_cm-1": 37, "speed_km_per_s": 3.9, "lifetime_ps": 21, "percent_of_heat": 13.1}, {"branch": 3, "at": "q = (1/5, 0, 0)", "equivalent_wavevectors": 4, "frequency_cm-1": 53, "speed_km_per_s": 7.2, "lifetime_ps": 8.1, "percent_of_heat": 10.9}, {"branch": 3, "at": "q = (0, 0, 1/3)", "equivalent_wavevectors": 2, "frequency_cm-1": 47, "speed_km_per_s": 7.8, "lifetime_ps": 16, "percent_of_heat": 9.5}, {"branch": 1, "at": "q = (1/5, 1/5, 0)", "equivalent_wavevectors": 4, "frequency_cm-1": 39, "speed_km_per_s": 3.8, "lifetime_ps": 20, "percent_of_heat": 6.2}, {"branch": 2, "at": "q = (1/5, 0, 0)", "equivalent_wavevectors": 4, "frequency_cm-1": 28, "speed_km_per_s": 3.9, "lifetime_ps": 9.8, "percent_of_heat": 3.9}, {"branch": 2, "at": "q = (1/5, 1/5, 1/3)", "equivalent_wavevectors": 8, "frequency_cm-1": 45, "speed_km_per_s": 3.6, "lifetime_ps": 5.8, "percent_of_heat": 2.8}, {"branch": 1, "at": "q = (1/5, 1/5, 1/3)", "equivalent_wavevectors": 8, "frequency_cm-1": 44, "speed_km_per_s": 3.7, "lifetime_ps": 5.0, "percent_of_heat": 2.6}, {"branch": 1, "at": "q = (0, 0, 1/3)", "equivalent_wavevectors": 2, "frequency_cm-1": 23, "speed_km_per_s": 3.8, "lifetime_ps": 12, "percent_of_heat": 1.8}], "heat_capacity_weighted_anharmonic_linewidth_percent_of_frequency": 5.1, "cubic_forces_at_classical_thermal_displacements_percent_of_harmonic": 20, "four_phonon_percent_of_heat_carrying_phonons_scattering": 17, "tunnelling_percent_of_conductivity": 54}, "structure": {"origin_choice": 2, "cell": {"a": 9.469, "c": 18.76}, "sites": [["Mn", "8b", 0, 0.25, 0.125], ["Mn", "16c", 0, 0, 0], ["Mn", "16e", 0.0344, 0, 0.25], ["Mn", "16f", 0.2326, 0.4826, 0.125], ["Si", "8a", 0, 0.25, 0.375], ["O", "32g", 0.0791, 0.1351, 0.9249], ["O", "32g", 0.1049, 0.1022, 0.6953], ["O", "32g", 0.144, 0.0738, 0.057]], "relaxed_in": "r²SCAN+U (U = 1.7 eV on Mn)", "starting_structure": "a measured one from the Crystallography Open Database"}, "ground_state": {"method": "r²SCAN+U", "program": "dft", "energy_above_hull_meV_per_atom": 0, "magnetic_order": "ferromagnetic"}, "notes_on_the_results": {"notes": ["The conductivity would be 11% higher without four-phonon scattering, and 1% higher in the relaxation-time approximation.", "Our own correction for the longest sound waves, which phono3py's mesh samples poorly, gives 9% of the conductivity.", "The grains' walls are taken to scatter every phonon. The conductivity in grains includes 1.2 W/(m K) of tunnelling, which was calculated again with the walls' scattering added to the modes' widths. The values by axis within one grain include tunnelling.", "Tunnelling isn't calculated again for the mean values without four-phonon scattering and with one isotope of each element, but is held at 1.2 W/(m K).", "By the fitted force constants, the lowest optical mode at Γ is 79 cm⁻¹, moving the atoms mostly perpendicular to c, with 96% of its kinetic energy on Mn (92% on Mn1); and the lowest mode of the waves that double the cell, at the zone-boundary point q = (0, 0, 1), is 55 cm⁻¹, moving the atoms mostly perpendicular to c, with 79% of its kinetic energy on Mn (49% on Mn1 and 13% on Mn3) and 19% on O. A mode can be low because its atoms are heavy, so these shares needn't show which atom is held most loosely.", "At 600 K its phonons are strongly damped. Heat then also shifts their frequencies, which is left out, and can change the value by a third or more.", "A separate calculation of its harmonic spectrum, by frozen waves, found no imaginary mode at its own wavevectors."]}, "run_times": {"this_property": ["Drawing of randomly displaced supercells: 5 s on 4 vCPUs (AMD EPYC).", "r²SCAN+U single point, 9 runs (spin-polarised): from 8 s (240 atoms, 4 k-points) to 32 s (400 atoms, 2×2×2 k-mesh) on one H100 GPU, summing to 2.3 min.", "r²SCAN+U single point, 13 runs (spin-polarised): from 2.6 min (240 atoms, 4 k-points) to 11 min (320 atoms, 4 k-points) on 16 vCPUs, summing to 74 min.", "PBEsol+U single point, 4 runs (80 atoms, spin-polarised): from 59 s (16 k-points) to 1.7 min (75 k-points) on 4 vCPUs, summing to 5.5 min.", "PBEsol+U search for the lowest filling of the orbitals (80 atoms, 9 k-points, spin-polarised, light settings): 2.5 min on 4 vCPUs (AMD EPYC).", "PBEsol+U relaxation (80 atoms, 3×3×3 k-mesh, spin-polarised, 7 steps): 2.8 min on 4 vCPUs (Intel Xeon 6975P-C).", "PBEsol+U single point with band energies, 2 runs (80 atoms, 75 k-points, spin-polarised): 6 s (bands at 25 k-points) and 7 s (bands at 42 k-points) on one H100 GPU.", "PBEsol+U single point with band energies (80 atoms, 75 k-points, bands at 17 k-points, spin-polarised): 3.3 min on 4 vCPUs (AMD EPYC 9R45).", "PBEsol+U DFPT permittivity and Born charges with their ground state (80 atoms, 75 k-points, further k-points of its own for the field's response, spin-polarised): 21 s on one H100 GPU.", "phono3py and FourPhonon, phonon Boltzmann transport with three-phonon scattering and randomly sampled four-phonon processes, after a fit of force constants to given forces (80 atoms, 150 three-phonon q-points): 20 min on 32 vCPUs (AMD EPYC).", "Together these used 31 vCPU-hours and 2.9 min of an H100."]}}